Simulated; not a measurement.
{"material": "amorphous SiO₂/largely crystalline HfO₂ with an oxide layer of 50% C and 50% Dy", "family": "dipole layers between amorphous silica and largely crystalline hafnia", "design": {"dopant": "Dy", "codopant": "C", "share": 50}, "added_cations_1e14_per_cm2": {"C": 3.63, "Dy": 3.63}, "method": "Learned potentials made this structure. NEP89 quenched the two films, and PET-MAD relaxed them, and then, with every mass set to 25 u, melted the middle of the stack at 5000 K, held it at 3200 K for 4.5 ps, cooled it to 1400 K in 9 ps and then to 100 K, and relaxed it. r²SCAN in our DFT code at 500 eV (PAW, Γ point, dipole correction) then relaxed it for up to 12 steps, towards 0.12 eV/Å. Atoms tagged 0 stayed where the potentials put them, and those tagged 2 moved as one body. The undoped stacks' and crystalline oxides' values were calculated beforehand in our DFT code, with the same PAW files. A threshold shift is the vacuum step of a blank, which is the same stack with a layer of HfO₂, less this stack's. The learned potential is poor for open 4f shells, so it melted Y in place of Dy, and only the DFT relaxation tells the two apart. There Dy is trivalent, with its 4f electrons held in the core, so their levels are left out of the gap. In trials with C alone, no chain of bonds joined the silica to the hafnia in 12 of 16 cells. The shift of such a cell is that of two separate faces with the oxide between them, and not of a bonded gate stack. About half of the carbon was free CO₂.", "check_against_measurements": "This method missed its check: for six elements, differences between mean shifts were 0.32 V off, where 0.25 was allowed and predicting no change gives 0.44. That supports a large change's direction, and not its size. The other quantities are unchecked. No measured shift was compared for C. Measured with Dy alone, in other stacks: about −0.25 V from a 1 nm cap, of which an unknown share reached the interface (Van Elshocht et al., Journal of Vacuum Science and Technology B 27, 209, 2009).", "limits": "There is no silicon channel, gate metal or fixed charge, and the layer was put at the interface by hand. The potentials have no explicit long-range electrostatics. PET-MAD's energies favour large dipoles more than r²SCAN's do, so it probably exaggerates differences between layers. The slab's free faces can set its gap. The melt's height is fixed by an assumed volume for each oxide, which the added thickness mostly repeats.", "note": "This is one small glass. Its step scatters from glass to glass by 0.6 to 1.2 V, depending on the layer, so only the mean of many is a prediction. A state's shares are as our DFT code divides it among the atoms, and another division would give other shares.", "caution": "Some of these results are doubtful; see the notes after them.", "zero_of_the_shifts": "The blank only adds HfO₂ to HfO₂, which should shift nothing, yet its vacuum step lies 0.26 ± 0.05 V from that of the stack with no layer, for an unknown cause. So the zero of these shifts is unsure by about that much, and those from the blank were mostly more negative than the measured ones.", "threshold_shift_of_all_cells_V": {"mean": -0.302, "standard_error": 0.087, "cells": 124, "mean_from_the_stack_with_no_layer": -0.033}, "r2SCAN": {"vacuum_step_hafnia_less_silica_eV": -1.716, "slab_gap_eV": 3.732, "highest_filled_state_shares": {"O": 0.95, "Si": 0.0, "Hf": 0.02, "Dy": 0.01, "C": 0.02}, "lowest_empty_state_shares": {"O": 0.39, "Si": 0.0, "Hf": 0.61, "Dy": 0.0, "C": 0.0}, "threshold_shift_V": 0.215, "largest_force_left_eV_per_angstrom": 0.101, "dopants": {"C": {"effective_coordination_number": 2.94, "oxygen_bond_angstrom": 1.282, "share_of_its_oxygens_on_Si": 0.17, "share_of_its_oxygens_on_Hf": 0.25}, "Dy": {"effective_coordination_number": 5.1, "oxygen_bond_angstrom": 2.237, "share_of_its_oxygens_on_Si": 0.11, "share_of_its_oxygens_on_Hf": 0.5}}, "Si_O_Si_bridges": 46, "oxygens_on_one_Si": 4, "O_O_bonds": 0}, "structure_from_the_learned_potentials": {"cell_angstrom": [10.5, 10.5, 30.0], "elements": "O Si O O O O Si O O O Si O O O Si O O Si O Si O Si O O O Si O Si Si O Si Si O O O O Si O O O O O Si O O O O O Si Si Si Si O O O O O O O O Si O O Si Si Si O O Si O Si O O Hf O Hf Hf Hf Hf O Hf O Hf Hf O O Hf O Hf O Hf O Hf O O Hf O O O Hf O Hf O O O O O O O O O O Hf O O O O O O O O O O O Hf Hf Hf O Hf O O Hf O O O O Hf O Hf O Hf O O O Dy O Dy C O O O O O O O C O O C C O O O O Dy Dy", "tags": "0101000010011010010001010111010000100011110111101101010110111110100100111122112212211212121122221111122122211221212221111222122111121211122221211111111111111111111111", "positions_angstrom": [[2.121, 7.28, 5.313], [6.469, 8.403, 10.048], [10.264, 1.556, 8.048], [3.173, 1.247, 14.596], [2.691, 8.242, 7.802], [8.355, 8.876, 6.868], [4.831, 10.38, 6.197], [0.05, 10.174, 6.087], [4.944, 2.9, 13.349], [6.27, 8.581, 8.435], [0.687, 0.964, 6.824], [2.61, 9.236, 11.449], [1.477, 2.524, 9.942], [10.127, 7.461, 5.684], [1.473, 8.091, 11.389], [0.096, 8.623, 8.1], [5.405, 4.219, 6.463], [5.968, 5.365, 10.121], [1.073, 3.748, 7.653], [0.381, 2.865, 8.807], [3.674, 9.359, 5.618], [8.505, 3.919, 10.648], [3.021, 3.514, 5.79], [10.454, 8.636, 11.588], [0.8, 4.905, 5.329], [5.012, 4.452, 12.863], [6.526, 4.943, 13.295], [3.841, 1.681, 13.232], [0.868, 6.426, 5.897], [7.189, 4.342, 9.847], [1.425, 3.586, 6.078], [3.498, 0.993, 8.419], [4.831, 1.484, 5.723], [4.603, 10.494, 7.789], [8.22, 2.52, 11.44], [6.742, 6.724, 6.706], [9.913, 8.779, 6.638], [4.023, 2.496, 8.021], [3.517, 0.648, 9.98], [1.521, 4.477, 11.724], [7.914, 8.947, 10.586], [8.751, 5.094, 11.748], [6.857, 8.356, 6.949], [4.98, 4.737, 11.247], [1.87, 7.003, 12.515], [9.722, 3.705, 9.601], [6.452, 6.853, 10.544], [1.055, 6.288, 7.515], [2.025, 5.456, 12.903], [8.066, 5.51, 13.171], [1.317, 7.613, 8.405], [9.204, 9.614, 11.279], [0.813, 2.128, 5.674], [8.85, 0.09, 12.609], [2.126, 0.716, 7.567], [4.464, 0.398, 12.44], [2.76, 2.274, 12.192], [6.137, 9.443, 5.953], [9.711, 0.454, 10.448], [1.492, 7.322, 9.963], [3.962, 10.094, 11.135], [0.151, 2.24, 12.254], [3.559, 5.136, 13.365], [5.452, 5.758, 7.076], [9.352, 1.409, 11.746], [3.242, 7.932, 6.285], [4.287, 6.706, 6.469], [5.202, 9.155, 10.705], [4.372, 2.923, 6.478], [5.309, 5.519, 8.683], [1.47, 2.866, 11.522], [8.181, 7.005, 13.621], [7.089, 9.993, 15.509], [7.841, 5.456, 18.695], [2.591, 3.428, 22.666], [4.342, 4.842, 23.152], [4.492, 5.804, 19.278], [9.562, 3.212, 20.564], [4.341, 10.089, 23.165], [6.096, 5.954, 22.872], [5.939, 8.489, 20.536], [9.59, 3.424, 22.67], [0.841, 4.839, 23.152], [2.588, 8.811, 20.57], [6.257, 1.817, 18.938], [2.591, 0.702, 22.869], [9.762, 8.48, 20.552], [4.34, 8.715, 24.637], [0.839, 0.788, 19.198], [7.837, 3.466, 24.625], [4.376, 0.774, 19.18], [9.096, 4.606, 14.25], [9.592, 2.173, 24.254], [2.59, 8.676, 22.682], [4.338, 3.47, 24.623], [0.842, 10.088, 23.165], [9.823, 4.383, 18.81], [5.858, 4.355, 18.878], [2.594, 1.973, 19.042], [0.673, 5.853, 19.187], [9.472, 1.823, 19.022], [7.843, 4.84, 23.155], [0.841, 6.274, 24.683], [9.675, 9.81, 19.115], [4.342, 1.031, 24.682], [6.088, 3.43, 22.668], [6.089, 8.677, 22.682], [0.82, 2.152, 20.745], [7.852, 4.482, 20.881], [0.842, 1.03, 24.684], [0.844, 3.468, 24.623], [7.84, 9.469, 20.942], [2.592, 7.421, 24.261], [4.381, 4.643, 21.033], [7.847, 6.274, 24.685], [9.591, 0.697, 22.874], [6.093, 0.702, 22.871], [4.062, 7.48, 20.296], [0.767, 4.66, 21.005], [4.391, 2.145, 20.716], [0.866, 9.922, 21.039], [9.593, 5.952, 22.868], [9.589, 8.673, 22.68], [4.341, 6.275, 24.681], [6.169, 3.148, 20.563], [7.84, 10.087, 23.167], [6.092, 2.178, 24.252], [7.84, 6.626, 17.241], [2.586, 3.339, 20.521], [7.844, 1.867, 20.888], [0.75, 5.312, 14.015], [2.592, 2.178, 24.251], [4.34, 9.906, 21.033], [2.59, 5.954, 22.867], [2.578, 4.934, 19.121], [0.764, 1.145, 17.204], [7.851, 0.455, 19.367], [7.842, 1.028, 24.687], [9.593, 7.42, 24.261], [0.842, 8.715, 24.637], [6.093, 7.423, 24.263], [6.411, 6.755, 19.717], [7.837, 8.714, 24.639], [6.052, 9.807, 19.067], [2.554, 0.276, 16.366], [1.12, 7.452, 20.365], [5.867, 2.947, 16.909], [10.364, 4.514, 14.563], [7.795, 3.814, 17.375], [10.054, 8.08, 16.009], [9.277, 6.77, 19.689], [8.15, 0.475, 17.213], [7.365, 1.719, 15.593], [4.559, 6.453, 17.359], [4.403, 1.139, 17.223], [5.147, 6.073, 16.244], [5.138, 4.807, 15.99], [2.602, 9.96, 18.907], [7.492, 0.522, 16.072], [0.659, 7.94, 16.6], [0.21, 3.691, 15.426], [0.812, 6.946, 17.474], [1.655, 8.706, 16.39], [5.675, 6.922, 15.491], [7.825, 7.844, 15.563], [9.422, 2.531, 16.917]]}, "structure_after_r2SCAN": {"cell_angstrom": [10.5, 10.5, 30.0], "elements": "O Si O O O O Si O O O Si O O O Si O O Si O Si O Si O O O Si O Si Si O Si Si O O O O Si O O O O O Si O O O O O Si Si Si Si O O O O O O O O Si O O Si Si Si O O Si O Si O O Hf O Hf Hf Hf Hf O Hf O Hf Hf O O Hf O Hf O Hf O Hf O O Hf O O O Hf O Hf O O O O O O O O O O Hf O O O O O O O O O O O Hf Hf Hf O Hf O O Hf O O O O Hf O Hf O Hf O O O Dy O Dy C O O O O O O O C O O C C O O O O Dy Dy", "tags": "0101000010011010010001010111010000100011110111101101010110111110100100111122112212211212121122221111122122211221212221111222122111121211122221211111111111111111111111", "positions_angstrom": [[2.121, 7.28, 5.313], [6.474, 8.403, 10.045], [10.264, 1.556, 8.048], [3.337, 1.251, 14.638], [2.691, 8.242, 7.802], [8.355, 8.876, 6.868], [4.831, 10.38, 6.197], [0.05, 10.174, 6.087], [4.987, 2.894, 13.269], [6.27, 8.581, 8.435], [0.687, 0.964, 6.824], [2.598, 9.246, 11.433], [1.471, 2.504, 9.947], [10.127, 7.461, 5.684], [1.488, 8.079, 11.386], [0.096, 8.623, 8.1], [5.405, 4.219, 6.463], [5.993, 5.374, 10.11], [1.073, 3.748, 7.653], [0.381, 2.865, 8.807], [3.674, 9.359, 5.618], [8.512, 3.889, 10.651], [3.021, 3.514, 5.79], [10.456, 8.585, 11.609], [0.8, 4.905, 5.329], [5.062, 4.458, 12.857], [6.574, 4.933, 13.324], [3.901, 1.661, 13.222], [0.868, 6.426, 5.897], [7.21, 4.348, 9.846], [1.425, 3.586, 6.078], [3.498, 0.993, 8.419], [4.831, 1.484, 5.723], [4.603, 10.494, 7.789], [8.215, 2.46, 11.386], [6.742, 6.724, 6.706], [9.913, 8.779, 6.638], [4.023, 2.496, 8.021], [3.517, 0.646, 9.976], [1.609, 4.44, 11.729], [7.909, 8.964, 10.594], [8.78, 5.023, 11.785], [6.857, 8.356, 6.949], [5.015, 4.769, 11.252], [1.947, 6.991, 12.481], [9.727, 3.704, 9.598], [6.493, 6.853, 10.531], [1.055, 6.288, 7.515], [2.088, 5.451, 12.889], [8.127, 5.473, 13.211], [1.317, 7.613, 8.405], [9.224, 9.585, 11.288], [0.813, 2.128, 5.674], [8.881, 0.069, 12.61], [2.126, 0.716, 7.567], [4.5, 0.381, 12.414], [2.722, 2.179, 12.248], [6.137, 9.443, 5.953], [9.76, 0.407, 10.452], [1.493, 7.316, 9.959], [3.962, 10.083, 11.121], [0.134, 2.254, 12.24], [3.614, 5.133, 13.386], [5.452, 5.758, 7.076], [9.366, 1.38, 11.726], [3.242, 7.932, 6.285], [4.287, 6.706, 6.469], [5.184, 9.122, 10.69], [4.372, 2.923, 6.478], [5.309, 5.519, 8.683], [1.49, 2.834, 11.53], [8.288, 6.971, 13.645], [7.329, 10.182, 15.595], [8.083, 5.755, 18.744], [2.83, 3.749, 22.731], [4.581, 5.164, 23.217], [4.726, 6.114, 19.33], [9.799, 3.534, 20.627], [4.58, 10.411, 23.23], [6.335, 6.276, 22.937], [6.171, 8.79, 20.6], [9.829, 3.746, 22.735], [1.08, 5.161, 23.217], [2.827, 9.124, 20.631], [6.49, 2.115, 19.024], [2.83, 1.024, 22.934], [10.004, 8.777, 20.616], [4.579, 9.037, 24.702], [1.064, 1.099, 19.288], [8.076, 3.788, 24.69], [4.611, 1.09, 19.263], [9.169, 4.579, 14.289], [9.831, 2.495, 24.319], [2.83, 8.997, 22.747], [4.577, 3.792, 24.688], [1.081, 10.409, 23.23], [10.058, 4.692, 18.893], [6.091, 4.657, 18.937], [2.825, 2.281, 19.14], [0.912, 6.153, 19.233], [9.704, 2.121, 19.096], [8.082, 5.161, 23.22], [1.08, 6.595, 24.748], [9.912, 10.114, 19.201], [4.581, 1.352, 24.747], [6.328, 3.751, 22.733], [6.328, 8.999, 22.747], [1.048, 2.472, 20.83], [8.083, 4.801, 20.948], [1.081, 1.351, 24.749], [1.083, 3.79, 24.688], [8.077, 9.771, 21.012], [2.831, 7.742, 24.326], [4.621, 4.972, 21.094], [8.086, 6.595, 24.751], [9.83, 1.018, 22.939], [6.332, 1.024, 22.937], [4.297, 7.805, 20.325], [1.005, 4.985, 21.073], [4.628, 2.471, 20.795], [1.112, 10.237, 21.102], [9.832, 6.274, 22.933], [9.829, 8.995, 22.746], [4.58, 6.596, 24.746], [6.407, 3.467, 20.636], [8.079, 10.409, 23.232], [6.331, 2.499, 24.318], [8.032, 6.895, 17.268], [2.818, 3.663, 20.592], [8.079, 2.181, 20.969], [0.766, 5.367, 13.942], [2.831, 2.5, 24.316], [4.569, 10.226, 21.097], [2.829, 6.276, 22.932], [2.812, 5.242, 19.19], [1.002, 1.399, 17.292], [8.085, 0.751, 19.459], [8.081, 1.35, 24.752], [9.832, 7.742, 24.326], [1.081, 9.037, 24.702], [6.332, 7.744, 24.328], [6.64, 7.061, 19.773], [8.076, 9.036, 24.704], [6.289, 10.106, 19.149], [2.775, 0.452, 16.495], [1.362, 7.776, 20.375], [6.096, 3.224, 17.01], [10.453, 4.543, 14.542], [8.047, 4.064, 17.461], [10.24, 8.242, 15.958], [9.513, 7.079, 19.74], [8.365, 0.676, 17.311], [7.547, 1.922, 15.714], [4.745, 6.713, 17.397], [4.618, 1.437, 17.311], [5.34, 6.315, 16.293], [5.338, 5.048, 16.059], [2.844, 10.258, 18.956], [7.694, 0.717, 16.173], [0.827, 8.14, 16.592], [0.38, 3.752, 15.396], [0.982, 7.158, 17.474], [1.801, 8.938, 16.418], [5.879, 7.156, 15.536], [8.019, 8.01, 15.516], [9.601, 2.704, 16.953]]}, "notes_on_the_results": {"known_limit": "Where our DFT code holds a lanthanide's 4f shell in the core, it uses pslibrary's PAW files with an added f projector. That projector was set by agreement with VASP, so a repeat in VASP isn't wholly independent. "}, "run_times": ["melt and quench of 2 cells with the learned potential PET-MAD, 64 runs (166 atoms): 3,417 to 6,874 s each on 4 vCPUs (AMD EPYC, Intel Xeon).", "r²SCAN relaxation in our DFT code, 124 runs (166 atoms): 164 to 922 s each on 16 vCPUs (AMD EPYC, Intel Xeon).", "HSE06 single point in our DFT code, 4 runs (166 atoms): 474 to 797 s each on 16 vCPUs (AMD EPYC, Intel Xeon)."]}